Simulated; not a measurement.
{"formula": "CuTaS3", "space_group": "Pnma", "property": "spin–orbit splittings at the band edges", "method": {"name": "r²SCAN with spin–orbit coupling", "program": "dft", "known_error": "In our tests on 11 semiconductors with no atom heavier than tellurium, r²SCAN's split-off energies were typically 5% under the measured ones (in Carrier and Wei, arXiv:cond-mat/0403409), while its gaps are usually too narrow, and its spin splittings have had only one test against measurement (Sakano et al., arXiv:1205.3005)."}, "notes": ["The bands, and so the gap, were made self-consistent with spin–orbit coupling, with no atom moved.", "The crystal has an inversion, which with time reversal keeps every level twofold, so no band's spins are split.", "Coordinates of k are in the reciprocal axes of the conventional cell.", "The remaining notes are on the crystal's structure and ground state.", "r²SCAN puts Cu's and Ag's filled d levels too high, so such a compound's gap is typically 0.6 to 1.1 eV too narrow, and can close."], "values": {"r²SCAN_gap_without_the_coupling_eV": 0.62, "r²SCAN_gap_with_the_coupling_eV": 0.61, "valence_top_at": "near k = (0, 0.06, 0.06)", "conduction_bottom_at": "near k = (0, 0, 0.33)", "valence_spin_splitting_meV": 0, "valence_spin_splitting_coefficient_α_eV_Å": 0, "conduction_spin_splitting_meV": 0, "conduction_spin_splitting_coefficient_α_eV_Å": 0}, "measured": ["Measured: band gap 1.24 eV (photoluminescence).", "Measured: optical gap 1.0 eV (roughly, at an unstated temperature, by diffuse reflectance, on a powder)."], "structure": {"cell": {"a": 9.555, "b": 3.509, "c": 11.871}, "sites": [["Cu", "4c", 0.2289, 0.25, 0.2138], ["Ta", "4c", 0.3937, 0.25, 0.8679], ["S", "4c", 0.2765, 0.25, 0.4011], ["S", "4c", 0.4196, 0.25, 0.0985], ["S", "4c", 0.4164, 0.25, 0.6765]], "relaxed_in": "r²SCAN", "starting_structure": "a measured one from the Crystallography Open Database"}, "ground_state": {"method": "r²SCAN", "program": "dft", "energy_above_hull_meV_per_atom": 0, "magnetic_order": "none"}, "notes_on_the_results": {"notes": ["Without the coupling, neither edge is a threefold level that lies clear of the other bands, so no split-off energy is given."]}, "run_times": {"this_property": ["r²SCAN+SOC single point with band energies (20 atoms, 48 k-points, with a search for the band edges over many further k-points): 29 s on 16 vCPUs (AMD EPYC)."]}}